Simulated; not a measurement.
{"material": "TiZn₂ on AlN(000-1)", "family": "contacts to nitride semiconductors", "design": {"semiconductor": "AlN", "face": "(000-1)", "contact": "TiZn2"}, "name": "TiZn₂ on AlN(000-1)", "semiconductor": "AlN", "semiconductor_face": "(000-1)", "contact": "TiZn2", "contact_structure": "relaxed from COD 1527930", "contact_space_group": "P6_3/mmc", "spin": "none, so any magnetic order is left out", "terminating_element": null, "segregated_element": null, "method": "Periodic cells of alternating semiconductor and contact, each with two interfaces and its own orientation of the contact, which takes the strain. The learned potential PET-MAD chose each cell's endings and arrangement. Our DFT code then relaxed all but the semiconductor's middle in r²SCAN (PAW, 480 eV). A barrier joins r²SCAN's Fermi level to the bulk's HSE06 band edges through the electrostatic potential in that middle, with spin–orbit coupling in the valence edge. It is the named face's, and the interface energy is the mean of that face's and the opposite one's. The interface energy is against the bulk semiconductor and the strained contact, whose strain energy is the learned potential's, at the chemical potentials given, which are in the middle of any range that is left free, and against the pure element for any added atoms. That with no reservoir has each cell at the potentials that favour it least, of those that the two crystals allow. A relaxation has settled once its forces are under 0.12 eV/Å and the next step promises under 0.03 eV, or once they are under 0.35 eV/Å and two steps have gained under 0.03 eV.", "check_against_measurements": {"summary": "This method failed its comparison with measurements on such contacts. Against published electron barriers of 13 contacts on GaN and AlN, it was 1.16 eV off (root mean square), though studies of n-type and p-type layers differ by more than that among themselves. Within one study, the difference between two contacts was 1.00 eV off, which is worse than the 0.42 eV of predicting none. AlGaN₂, BN, most compounds and interface energies are unchecked. That comparison came before the search was made to favour stoichiometric faces, and a rerun of most of its cases was still worse than predicting none. The calculated gaps of GaN and AlN are 3.15 and 5.61 eV, against a measured 3.43 (Liu et al., MRS Proceedings) and 6.02 (Physical Review B 82, 075208, 2010). So these values are this method's, and aren't known to be a real contact's.", "properties": {}}, "notes": ["with one cell, the barrier is that of the arrangement found, and another search could give a different one", "on this polar face the barrier is rough, as the potential's slope in the semiconductor's middle is followed in a straight line to the face", "every interface is clean and at 0 K; the search lets the outer 3 to 4 Å of each crystal mix, which for a reactive metal can take up most or all of the contact, as that may be only 11 Å thick", "the search is short and can miss the lowest arrangement, and the barriers have no image lowering or band bending", "the k-mesh is shifted to leave out the zone's centre, so states at a band's very edge aren't sampled; a negative barrier means that the Fermi level lies in the band, and its size is rough", "VASP supplied the band edges' small steps from the k-mesh to the true extrema, and the spin–orbit shift", "in choosing the cells, any more or less N than a stoichiometric face has was priced at whichever end of the semiconductor's range of chemical potentials favours it least", "the search could add or remove outer atoms, so the element that meets the contact needn't be the one that usually ends this face"], "electron_barrier_eV": 2.09, "hole_barrier_eV": 3.52, "hse06_band_gap_eV": 5.61, "interface_energy_J_per_m2": 2.02, "interface_energy_with_no_reservoir_J_per_m2": 2.05, "values_are": "means over the cells", "cells_without_a_result": 0, "barrier_standard_error_eV": 0.27, "barrier_standard_error_is": "from the 0.27 eV by which such a contact's cells usually scatter", "chemical_potentials_against_the_elements_eV": {"Al": -1.63, "N": -1.63, "Ti": -0.33, "Zn": -0.17}, "cells": [{"contact_face": "(0001)", "contact_strains_percent": [-5.3, -5.3], "area_angstrom2": 58.5, "formula": "Al63N63Ti22Zn45", "electron_barrier_eV": 2.09, "hole_barrier_eV": 3.52, "interface_energy_J_per_m2": 2.02, "rough_electron_barrier_at_the_opposite_face_eV": 2.6, "k_mesh": [4, 4, 1], "largest_force_eV_per_angstrom": 0.084, "relaxation_settled": true, "thickest_mixed_layer_angstrom": 0.0, "contact_atoms": 67, "contact_atoms_over_3.6_angstrom_from_the_semiconductors": 49, "structure_from_the_learned_potential": {"lattice_angstrom": [[6.212, 5.38, 0.0], [-7.765, 2.69, 0.0], [0.167, 0.931, 39.007]], "species": ["Ti", "Ti", "Ti", "Zn", "Zn", "Zn", "Ti", "Ti", "Ti", "Zn", "Zn", "Zn", "Zn", "Zn", "Zn", "Zn", "Zn", "Zn", "Al", "Al", "Al", "Al", "Al", "Al", "Al", "N", "N", "N", "N", "N", "N", "N", "Al", "Al", "Al", "Al", "Al", "Al", "Al", "N", "N", "N", "N", "N", "N", "N", "Al", "Al", "Al", "Al", "Al", "Al", "Al", "N", "N", "N", "N", "N", "N", "N", "Al", "Al", "Al", "Al", "Al", "Al", "Al", "N", "N", "N", "N", "N", "N", "N", "Al", "Al", "Al", "Al", "Al", "Al", "Al", "N", "N", "N", "N", "N", "N", "N", "Al", "Al", "Al", "Al", "Al", "Al", "Al", "N", "N", "N", "N", "N", "N", "N", "Al", "Al", "Al", "Al", "Al", "Al", "Al", "N", "N", "N", "N", "N", "N", "N", "Al", "Al", "Al", "Al", "Al", "Al", "Al", "N", "N", "N", "N", "N", "N", "N", "Al", "Al", "Al", "Al", "Al", "Al", "Al", "N", "N", "N", "N", "N", "N", "N", "Ti", "Ti", "Ti", "Ti", "Zn", "Zn", "Zn", "Zn", "Zn", "Zn", "Zn", "Zn", "Zn", "Ti", "Ti", "Ti", "Zn", "Zn", "Zn", "Ti", "Ti", "Ti", "Zn", "Zn", "Zn", "Zn", "Zn", "Zn", "Zn", "Zn", "Zn", "Ti", "Ti", "Ti", "Zn", "Zn", "Zn", "Ti", "Ti", "Ti", "Zn", "Zn", "Zn", "Zn", "Zn", "Zn", "Zn", "Zn", "Zn"], "cartesian_positions_angstrom": [[1.089, 1.938, -15.35], [-1.994, 5.525, -15.347], [2.661, 6.439, -15.342], [3.173, 3.726, -14.864], [0.07, 7.333, -14.819], [-1.486, 2.849, -14.818], [0.555, 4.673, -14.287], [5.299, 5.524, -14.282], [-4.098, 3.702, -14.253], [2.933, 5.102, -12.883], [2.102, 2.846, -12.847], [-3.29, 5.961, -12.839], [-2.522, 1.925, -12.721], [-0.179, 2.386, -12.704], [1.366, 6.839, -12.684], [-0.988, 6.438, -12.676], [-1.756, 4.196, -12.682], [-6.372, 3.297, -12.606], [-0.012, 5.394, -10.286], [-7.751, 2.685, -10.277], [-4.664, 2.684, -10.262], [3.11, 5.376, -10.263], [-3.099, 5.377, -10.259], [-1.552, 2.697, -10.249], [1.55, 2.687, -10.245], [-1.54, 0.886, -9.692], [0.005, 3.608, -9.68], [-3.121, 3.584, -9.677], [1.55, 6.268, -9.666], [3.108, 3.582, -9.661], [-1.553, 6.283, -9.648], [-6.21, 3.586, -9.647], [-1.549, 0.892, -7.752], [0.003, 3.595, -7.746], [-3.112, 3.587, -7.746], [1.551, 6.274, -7.739], [3.108, 3.586, -7.738], [-1.552, 6.279, -7.731], [-6.212, 3.585, -7.728], [-1.552, 2.689, -7.194], [3.109, 5.381, -7.183], [1.551, 2.692, -7.178], [0.001, 5.38, -7.173], [-4.658, 2.687, -7.177], [-3.105, 5.377, -7.177], [-0.002, 0.001, -7.173], [-4.657, 2.689, -5.261], [-3.105, 5.378, -5.262], [-1.552, 2.689, -5.269], [0.001, 5.379, -5.259], [-0.001, 0.001, -5.259], [1.553, 2.691, -5.262], [3.108, 5.38, -5.264], [-6.211, 3.586, -4.688], [3.106, 3.586, -4.689], [-3.104, 3.585, -4.689], [-1.553, 6.276, -4.687], [-1.554, 0.898, -4.688], [-0.002, 3.585, -4.688], [1.554, 6.275, -4.687], [-6.212, 3.586, -2.781], [3.106, 3.586, -2.781], [-3.106, 3.586, -2.781], [-1.553, 6.276, -2.781], [-1.553, 0.897, -2.781], [0.0, 3.586, -2.781], [1.553, 6.276, -2.781], [-4.659, 2.69, -2.193], [-3.106, 5.38, -2.193], [-1.553, 2.69, -2.193], [0.0, 5.38, -2.193], [0.0, 0.0, -2.193], [1.553, 2.69, -2.193], [3.106, 5.38, -2.193], [-4.659, 2.69, -0.294], [-3.106, 5.38, -0.294], [-1.553, 2.69, -0.294], [0.0, 5.38, -0.294], [0.0, 0.0, -0.294], [1.553, 2.69, -0.294], [3.106, 5.38, -0.294], [-6.212, 3.586, 0.294], [3.106, 3.586, 0.294], [-3.106, 3.586, 0.294], [-1.553, 6.276, 0.294], [-1.553, 0.897, 0.294], [0.0, 3.586, 0.294], [1.553, 6.276, 0.294], [-6.212, 3.586, 2.193], [3.106, 3.586, 2.193], [-3.106, 3.586, 2.193], [-1.553, 6.276, 2.193], [-1.553, 0.897, 2.193], [0.0, 3.586, 2.193], [1.553, 6.276, 2.193], [-4.659, 2.69, 2.781], [-3.106, 5.38, 2.781], [-1.553, 2.69, 2.781], [0.0, 5.38, 2.781], [0.0, 0.0, 2.781], [1.553, 2.69, 2.781], [3.106, 5.38, 2.781], [-4.659, 2.686, 4.668], [-3.101, 5.376, 4.668], [-1.555, 2.698, 4.667], [0.001, 5.386, 4.666], [-0.001, -0.008, 4.668], [1.557, 2.691, 4.671], [3.107, 5.384, 4.667], [-6.214, 3.577, 5.272], [3.119, 3.59, 5.275], [-3.114, 3.585, 5.299], [-1.553, 6.266, 5.309], [-1.55, 0.904, 5.271], [-0.001, 3.598, 5.273], [1.55, 6.274, 5.299], [-1.543, 0.919, 7.139], [-6.224, 3.564, 7.141], [0.005, 3.614, 7.144], [3.139, 3.594, 7.146], [1.548, 6.277, 7.186], [-3.129, 3.585, 7.185], [-1.56, 6.25, 7.2], [1.566, 2.69, 7.682], [3.131, 5.397, 7.765], [-1.539, 2.719, 7.764], [6.189, 5.366, 7.776], [-4.689, 2.682, 7.821], [-3.116, 5.36, 7.851], [0.01, 5.38, 7.866], [1.616, 2.678, 9.498], [3.21, 5.431, 9.618], [-1.543, 2.782, 9.618], [6.157, 5.348, 9.637], [-4.756, 2.689, 9.71], [-3.159, 5.302, 9.764], [0.029, 5.389, 9.775], [3.069, 3.637, 10.251], [-6.328, 3.638, 10.245], [0.114, 3.542, 10.322], [-1.592, 6.253, 10.34], [-1.508, 1.031, 10.333], [-3.146, 3.469, 10.341], [1.662, 6.246, 10.404], [0.173, 1.864, 11.635], [1.832, 4.252, 11.735], [-3.185, 1.891, 11.849], [-1.814, 6.406, 12.321], [-5.121, 3.899, 13.121], [4.317, 5.517, 13.411], [0.547, 6.935, 13.529], [-0.269, 4.609, 13.61], [-2.726, 4.177, 13.74], [3.563, 3.304, 13.804], [-1.196, 2.353, 13.834], [0.399, 0.53, 13.89], [2.026, 5.237, 14.066], [1.247, 2.842, 15.116], [-1.822, 6.402, 15.266], [-3.441, 2.045, 15.299], [-5.933, 2.881, 15.796], [3.422, 4.678, 15.885], [-1.305, 3.783, 15.826], [0.767, 5.553, 16.419], [-3.922, 4.689, 16.413], [-0.794, 1.085, 16.395], [-1.579, 5.143, 17.927], [1.52, 1.558, 17.91], [3.079, 6.046, 17.946], [-0.817, 7.344, 17.913], [2.284, 3.757, 17.941], [-2.374, 2.862, 17.923], [4.666, 4.213, 17.963], [0.003, 3.313, 17.921], [-4.658, 2.425, 17.927], [0.752, 5.567, 19.458], [-3.911, 4.668, 19.46], [-0.794, 1.085, 19.457], [-5.978, 2.874, 20.01], [3.34, 4.675, 20.025], [-1.321, 3.773, 20.013], [-1.834, 6.46, 20.562], [1.266, 2.874, 20.562], [-3.389, 1.982, 20.566], [2.017, 5.128, 22.094], [-2.639, 4.231, 22.1], [0.468, 0.643, 22.091], [0.5, 6.886, 22.097], [3.605, 3.295, 22.094], [-1.054, 2.402, 22.098], [-0.264, 4.689, 22.095], [-4.922, 3.792, 22.095], [4.4, 5.587, 22.097]]}, "structure_relaxed_in_r2scan": {"lattice_angstrom": [[6.212, 5.38, 0.0], [-7.765, 2.69, 0.0], [0.16, 0.931, 39.037]], "species": ["Ti", "Ti", "Ti", "Zn", "Zn", "Zn", "Ti", "Ti", "Ti", "Zn", "Zn", "Zn", "Zn", "Zn", "Zn", "Zn", "Zn", "Zn", "Al", "Al", "Al", "Al", "Al", "Al", "Al", "N", "N", "N", "N", "N", "N", "N", "Al", "Al", "Al", "Al", "Al", "Al", "Al", "N", "N", "N", "N", "N", "N", "N", "Al", "Al", "Al", "Al", "Al", "Al", "Al", "N", "N", "N", "N", "N", "N", "N", "Al", "Al", "Al", "Al", "Al", "Al", "Al", "N", "N", "N", "N", "N", "N", "N", "Al", "Al", "Al", "Al", "Al", "Al", "Al", "N", "N", "N", "N", "N", "N", "N", "Al", "Al", "Al", "Al", "Al", "Al", "Al", "N", "N", "N", "N", "N", "N", "N", "Al", "Al", "Al", "Al", "Al", "Al", "Al", "N", "N", "N", "N", "N", "N", "N", "Al", "Al", "Al", "Al", "Al", "Al", "Al", "N", "N", "N", "N", "N", "N", "N", "Al", "Al", "Al", "Al", "Al", "Al", "Al", "N", "N", "N", "N", "N", "N", "N", "Ti", "Ti", "Ti", "Ti", "Zn", "Zn", "Zn", "Zn", "Zn", "Zn", "Zn", "Zn", "Zn", "Ti", "Ti", "Ti", "Zn", "Zn", "Zn", "Ti", "Ti", "Ti", "Zn", "Zn", "Zn", "Zn", "Zn", "Zn", "Zn", "Zn", "Zn", "Ti", "Ti", "Ti", "Zn", "Zn", "Zn", "Ti", "Ti", "Ti", "Zn", "Zn", "Zn", "Zn", "Zn", "Zn", "Zn", "Zn", "Zn"], "cartesian_positions_angstrom": [[1.11, 1.943, -15.395], [-2.002, 5.509, -15.364], [2.686, 6.403, -15.352], [3.183, 3.726, -14.844], [0.082, 7.326, -14.802], [-1.482, 2.852, -14.81], [0.562, 4.707, -14.208], [5.35, 5.501, -14.222], [-4.138, 3.692, -14.229], [2.95, 5.106, -12.86], [2.102, 2.848, -12.812], [-3.278, 5.954, -12.821], [-2.516, 1.929, -12.738], [-0.171, 2.383, -12.701], [1.379, 6.848, -12.651], [-0.967, 6.422, -12.631], [-1.754, 4.193, -12.7], [-6.376, 3.294, -12.595], [-0.008, 5.394, -10.3], [-7.751, 2.688, -10.292], [-4.666, 2.683, -10.277], [3.112, 5.372, -10.296], [-3.106, 5.38, -10.288], [-1.556, 2.696, -10.303], [1.544, 2.689, -10.274], [-1.54, 0.889, -9.688], [-0.003, 3.606, -9.676], [-3.121, 3.584, -9.677], [1.552, 6.265, -9.662], [3.104, 3.581, -9.655], [-1.557, 6.283, -9.651], [-6.209, 3.586, -9.644], [-1.55, 0.893, -7.777], [-0.001, 3.593, -7.769], [-3.111, 3.586, -7.771], [1.551, 6.272, -7.76], [3.106, 3.585, -7.761], [-1.553, 6.279, -7.754], [-6.212, 3.585, -7.749], [-1.554, 2.688, -7.185], [3.108, 5.381, -7.173], [1.549, 2.691, -7.169], [-0.002, 5.38, -7.165], [-4.658, 2.686, -7.167], [-3.106, 5.376, -7.169], [-0.002, 0.002, -7.164], [-4.657, 2.689, -5.27], [-3.107, 5.378, -5.272], [-1.554, 2.689, -5.28], [-0.0, 5.378, -5.269], [-0.003, 0.001, -5.268], [1.551, 2.691, -5.271], [3.107, 5.38, -5.274], [-6.212, 3.586, -4.679], [3.106, 3.586, -4.679], [-3.104, 3.585, -4.679], [-1.554, 6.276, -4.678], [-1.554, 0.898, -4.678], [-0.002, 3.585, -4.678], [1.554, 6.275, -4.678], [-6.212, 3.586, -2.781], [3.106, 3.586, -2.781], [-3.106, 3.586, -2.781], [-1.553, 6.276, -2.781], [-1.553, 0.897, -2.781], [0.0, 3.586, -2.781], [1.553, 6.276, -2.781], [-4.659, 2.69, -2.193], [-3.106, 5.38, -2.193], [-1.553, 2.69, -2.193], [0.0, 5.38, -2.193], [0.0, 0.0, -2.193], [1.553, 2.69, -2.193], [3.106, 5.38, -2.193], [-4.659, 2.69, -0.294], [-3.106, 5.38, -0.294], [-1.553, 2.69, -0.294], [0.0, 5.38, -0.294], [0.0, 0.0, -0.294], [1.553, 2.69, -0.294], [3.106, 5.38, -0.294], [-6.212, 3.586, 0.294], [3.106, 3.586, 0.294], [-3.106, 3.586, 0.294], [-1.553, 6.276, 0.294], [-1.553, 0.897, 0.294], [0.0, 3.586, 0.294], [1.553, 6.276, 0.294], [-6.212, 3.586, 2.193], [3.106, 3.586, 2.193], [-3.106, 3.586, 2.193], [-1.553, 6.276, 2.193], [-1.553, 0.897, 2.193], [0.0, 3.586, 2.193], [1.553, 6.276, 2.193], [-4.659, 2.69, 2.781], [-3.106, 5.38, 2.781], [-1.553, 2.69, 2.781], [0.0, 5.38, 2.781], [0.0, 0.0, 2.781], [1.553, 2.69, 2.781], [3.106, 5.38, 2.781], [-4.66, 2.686, 4.68], [-3.101, 5.374, 4.679], [-1.554, 2.698, 4.679], [0.0, 5.385, 4.675], [-0.003, -0.009, 4.68], [1.557, 2.689, 4.685], [3.107, 5.383, 4.68], [-6.216, 3.577, 5.261], [3.12, 3.589, 5.262], [-3.114, 3.584, 5.284], [-1.552, 6.265, 5.293], [-1.548, 0.905, 5.26], [0.001, 3.598, 5.261], [1.55, 6.273, 5.284], [-1.543, 0.918, 7.15], [-6.224, 3.56, 7.152], [0.003, 3.615, 7.15], [3.14, 3.594, 7.154], [1.548, 6.276, 7.189], [-3.123, 3.583, 7.191], [-1.559, 6.248, 7.204], [1.563, 2.691, 7.654], [3.127, 5.395, 7.732], [-1.536, 2.717, 7.738], [6.19, 5.362, 7.747], [-4.682, 2.682, 7.783], [-3.114, 5.36, 7.817], [0.01, 5.38, 7.835], [1.61, 2.66, 9.49], [3.197, 5.435, 9.61], [-1.539, 2.77, 9.626], [6.156, 5.353, 9.638], [-4.745, 2.683, 9.701], [-3.156, 5.297, 9.76], [0.031, 5.387, 9.774], [3.069, 3.626, 10.191], [-6.316, 3.624, 10.184], [0.115, 3.542, 10.289], [-1.59, 6.254, 10.311], [-1.522, 1.017, 10.255], [-3.143, 3.475, 10.291], [1.649, 6.25, 10.334], [0.232, 1.875, 11.66], [1.869, 4.191, 11.709], [-3.162, 1.873, 11.87], [-1.808, 6.421, 12.298], [-5.096, 3.861, 13.163], [4.333, 5.516, 13.409], [0.53, 6.897, 13.507], [-0.248, 4.583, 13.548], [-2.7, 4.175, 13.674], [3.583, 3.292, 13.78], [-1.179, 2.341, 13.819], [0.402, 0.502, 13.893], [2.038, 5.234, 14.058], [1.252, 2.813, 15.052], [-1.815, 6.356, 15.252], [-3.461, 2.08, 15.251], [-5.944, 2.861, 15.807], [3.431, 4.66, 15.886], [-1.291, 3.773, 15.819], [0.791, 5.529, 16.439], [-3.928, 4.689, 16.458], [-0.788, 1.079, 16.404], [-1.567, 5.132, 17.936], [1.529, 1.548, 17.926], [3.09, 6.036, 17.959], [-0.807, 7.331, 17.926], [2.29, 3.745, 17.96], [-2.37, 2.853, 17.924], [4.678, 4.208, 17.975], [0.008, 3.297, 17.936], [-4.65, 2.411, 17.934], [0.763, 5.546, 19.472], [-3.895, 4.648, 19.482], [-0.789, 1.074, 19.479], [-5.969, 2.864, 20.039], [3.347, 4.659, 20.053], [-1.313, 3.763, 20.038], [-1.824, 6.452, 20.586], [1.273, 2.867, 20.583], [-3.38, 1.968, 20.593], [2.023, 5.119, 22.129], [-2.637, 4.212, 22.135], [0.474, 0.631, 22.134], [0.502, 6.872, 22.138], [3.611, 3.282, 22.124], [-1.044, 2.39, 22.138], [-0.259, 4.68, 22.137], [-4.912, 3.775, 22.134], [4.409, 5.574, 22.127]]}}], "run_times": ["structure search with the learned potential PET-MAD, 2 runs (193 to 252 atoms): 1,440 to 2,012 s each on 16 vCPUs (AMD EPYC).", "r²SCAN relaxation in our DFT code (193 atoms): 256 s on 16 vCPUs (AMD EPYC).", "r²SCAN single point in our DFT code (193 atoms): 2,367 s on 16 vCPUs (AMD EPYC)."]}